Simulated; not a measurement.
{"series": "The ions of MH3(tBu), in the gas", "what_changes": "the central atom, M", "about": "These values are gathered from the members' own records, and the series may have further members that aren't given here. A pair of members is compared in the methods that have both. The methods disagree on it if two put it in opposite orders, each by more than any stated margin, and it's otherwise too close to tell if one is within that margin. Signs are counted likewise. A percentage is null where the mean size is within the margin. Agreement between methods doesn't show that they're right.", "quantities": [{"quantity": "the vertical ionisation energy, in eV", "methods_and_checks": ["Single points in PySCF, in a triple-zeta basis with diffuse functions (quadruple zeta for CCSD(T)), on ωB97X-D3(BJ) structures, with a shared spin–orbit shift and, unless the value is vertical, zero-point energy. A member may never have been made. The check that follows covers only the members that are marked as within it. On 58 measured vertical ionisation energies of main-group molecules (all closed-shell, and mostly halides, hydrides and organics), ωB97M-V is off by a mean of 0.14 eV (1.3%), which passes the limit of 3% that was set beforehand, as do its trends."], "members": [{"member": "SiH3(tBu)", "ωB97M-V": 9.95, "PBE0-D3(BJ)": 9.75, "r²SCAN-D4": 9.62, "B2GP-PLYP-D3(BJ)": 9.94, "CCSD(T)": 10.08}, {"member": "GeH3(tBu)", "ωB97M-V": 9.69, "PBE0-D3(BJ)": 9.53, "r²SCAN-D4": 9.41, "B2GP-PLYP-D3(BJ)": 9.71, "CCSD(T)": 9.84}, {"member": "SnH3(tBu)", "ωB97M-V": 9.17, "PBE0-D3(BJ)": 9.02, "r²SCAN-D4": 8.9, "B2GP-PLYP-D3(BJ)": 9.18, "CCSD(T)": 9.29}], "agreement": {"margin": 0.05, "all methods": {"on_each_member's_sign": {"agree": 3, "disagree": 0}, "on_each_pair's_order": {"agree": 3, "disagree": 0}}, "PBE0-D3(BJ) against ωB97M-V": {"on_each_member's_sign": {"agree": 3, "disagree": 0}, "on_each_pair's_order": {"agree": 3, "disagree": 0}, "mean_difference": -0.17, "mean_absolute_difference_as_percent_of_the_mean_size": 1.8, "mean_absolute_difference_in_changes_between_members_as_percent_of_their_mean_size": 6.4}, "r²SCAN-D4 against ωB97M-V": {"on_each_member's_sign": {"agree": 3, "disagree": 0}, "on_each_pair's_order": {"agree": 3, "disagree": 0}, "mean_difference": -0.293, "mean_absolute_difference_as_percent_of_the_mean_size": 3.1, "mean_absolute_difference_in_changes_between_members_as_percent_of_their_mean_size": 7.7}, "B2GP-PLYP-D3(BJ) against ωB97M-V": {"on_each_member's_sign": {"agree": 3, "disagree": 0}, "on_each_pair's_order": {"agree": 3, "disagree": 0}, "mean_difference": 0.00667, "mean_absolute_difference_as_percent_of_the_mean_size": 0.1, "mean_absolute_difference_in_changes_between_members_as_percent_of_their_mean_size": 3.8}, "CCSD(T) against ωB97M-V": {"on_each_member's_sign": {"agree": 3, "disagree": 0}, "on_each_pair's_order": {"agree": 3, "disagree": 0}, "mean_difference": 0.133, "mean_absolute_difference_as_percent_of_the_mean_size": 1.4, "mean_absolute_difference_in_changes_between_members_as_percent_of_their_mean_size": 3.8}}}, {"quantity": "the adiabatic ionisation energy, in eV", "methods_and_checks": ["Single points in PySCF, in a triple-zeta basis with diffuse functions (quadruple zeta for CCSD(T)), on ωB97X-D3(BJ) structures, with a shared spin–orbit shift and, unless the value is vertical, zero-point energy. A member may never have been made. Each ion has the lowest form that any start reached. Other isomers weren't searched for, and may lie lower. The check that follows covers only the members that are marked as within it. On 34 measured adiabatic ionisation energies of main-group molecules (mostly small hydrides, halides and alkyls, and none of Ga, In, Sn or Zn), ωB97M-V is off by a mean of 0.16 eV (1.6%), which passes the limit of 3% that was set beforehand, as do its trends."], "members": [{"member": "SiH3(tBu)", "ωB97M-V": 8.96, "PBE0-D3(BJ)": 8.79, "r²SCAN-D4": 8.7, "B2GP-PLYP-D3(BJ)": 8.95, "CCSD(T)": 9.1}, {"member": "GeH3(tBu)", "ωB97M-V": 8.67, "PBE0-D3(BJ)": 8.54, "r²SCAN-D4": 8.45, "B2GP-PLYP-D3(BJ)": 8.69, "CCSD(T)": 8.86}, {"member": "SnH3(tBu)", "ωB97M-V": 8.2, "PBE0-D3(BJ)": 8.07, "r²SCAN-D4": 7.97, "B2GP-PLYP-D3(BJ)": 8.22, "CCSD(T)": 8.37}], "agreement": {"margin": 0.05, "all methods": {"on_each_member's_sign": {"agree": 3, "disagree": 0}, "on_each_pair's_order": {"agree": 3, "disagree": 0}}, "PBE0-D3(BJ) against ωB97M-V": {"on_each_member's_sign": {"agree": 3, "disagree": 0}, "on_each_pair's_order": {"agree": 3, "disagree": 0}, "mean_difference": -0.143, "mean_absolute_difference_as_percent_of_the_mean_size": 1.7, "mean_absolute_difference_in_changes_between_members_as_percent_of_their_mean_size": 5.3}, "r²SCAN-D4 against ωB97M-V": {"on_each_member's_sign": {"agree": 3, "disagree": 0}, "on_each_pair's_order": {"agree": 3, "disagree": 0}, "mean_difference": -0.237, "mean_absolute_difference_as_percent_of_the_mean_size": 2.7, "mean_absolute_difference_in_changes_between_members_as_percent_of_their_mean_size": 5.3}, "B2GP-PLYP-D3(BJ) against ωB97M-V": {"on_each_member's_sign": {"agree": 3, "disagree": 0}, "on_each_pair's_order": {"agree": 3, "disagree": 0}, "mean_difference": 0.01, "mean_absolute_difference_as_percent_of_the_mean_size": 0.2, "mean_absolute_difference_in_changes_between_members_as_percent_of_their_mean_size": 3.9}, "CCSD(T) against ωB97M-V": {"on_each_member's_sign": {"agree": 3, "disagree": 0}, "on_each_pair's_order": {"agree": 3, "disagree": 0}, "mean_difference": 0.167, "mean_absolute_difference_as_percent_of_the_mean_size": 1.9, "mean_absolute_difference_in_changes_between_members_as_percent_of_their_mean_size": 6.6}}}, {"quantity": "the peak of the total cross section for ionisation by electrons, in Å²", "methods_and_checks": ["The binary-encounter-Bethe (BEB) model, on PySCF's Hartree–Fock orbitals with its threshold moved to DFT's ionisation energy, or on G₀W₀'s levels from ωB97X-D3(BJ). Both have core potentials beyond Ne. On 13 measured peak cross sections of main-group molecules (etchants, CO2 and halides of Si, Ga, Ge and Sn), BEB on Hartree–Fock's levels is off by a mean of 1.54 Å² (20.6%), and it misses the limits that were set beforehand (20% in values, 50% in their differences, and 85% of those with the right sign). On those 13, BEB on G₀W₀'s levels is off by 22.7%, and misses the limits too. On 7 more (alcohols, oxides of nitrogen and C2H2), which are too few to judge, the two are off by 12.5% and 20.6%, or 16.1% and 19.5% with a rough value for SiMe4."], "members": [{"member": "SiH3(tBu)", "BEB on Hartree–Fock's levels": 14.8, "BEB on G₀W₀'s levels": 16.3}, {"member": "GeH3(tBu)", "BEB on Hartree–Fock's levels": 15.1, "BEB on G₀W₀'s levels": 16.6}, {"member": "SnH3(tBu)", "BEB on Hartree–Fock's levels": 15.7, "BEB on G₀W₀'s levels": 17.2}], "agreement": {"BEB on G₀W₀'s levels against BEB on Hartree–Fock's levels": {"on_each_member's_sign": {"agree": 3, "disagree": 0}, "on_each_pair's_order": {"agree": 3, "disagree": 0}, "mean_difference": 1.5, "mean_absolute_difference_as_percent_of_the_mean_size": 9.9, "mean_absolute_difference_in_changes_between_members_as_percent_of_their_mean_size": 0.0}}}, {"quantity": "the mean static electronic polarisability, in Å³", "methods_and_checks": ["ωB97M-V without its VV10 term, in PySCF, with all electrons in x2c-TZVPPall and diffuse functions. The polarisability is the electronic part alone, from the dipole in small static fields. The check that follows covers only the members that are marked as within it. On 16 measured polarisabilities (of hydrides, halides, three metallocenes and OsO4), ωB97M-V is off by a mean of 0.31 Å³ (3.6%), which passes the limit of 6% that was set beforehand, as do its trends."], "members": [{"member": "SiH3(tBu)", "ωB97M-V": 11.9}, {"member": "GeH3(tBu)", "ωB97M-V": 12.6}, {"member": "SnH3(tBu)", "ωB97M-V": 14.0}]}]}